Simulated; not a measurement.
{"formula": "BaAg2GaSe4", "space_group": "I222", "property": "plasma frequency and Fermi velocity", "method": {"name": "r²SCAN+rVV10", "program": "The DFT code and BoltzTraP2 26.3.1", "known_error": "In our tests on 28 metals, its plasma frequencies missed the measured ones by 13% in the median and were mostly too high, most of all in the magnets Fe and FeSn, at 1.7 and 2.6 times the measured."}, "notes": ["BoltzTraP2 interpolated the bands from 171 irreducible k-points. The sums over the Fermi surface are at 300 K, without spin–orbit coupling. The plasma frequency is Drude's, unscreened. All electrons are taken to have one mean free path λ, which isn't calculated. Correlations that make electrons heavier are left out."], "structure": {"cell": {"a": 7.06, "b": 7.165, "c": 8.032}, "sites": [["Ag", "4i", 0, 0, 0.3043], ["Ba", "2b", 0.5, 0, 0], ["Ga", "2d", 0, 0.5, 0], ["Se", "8k", 0.1981, 0.3007, 0.1662]], "relaxed_in": "r²SCAN+rVV10", "starting_structure": "a calculated one from the Alexandria database"}, "values": {"plasma_frequency_eV": 2.03, "rms_fermi_velocity_1e5_m_per_s": 3.09, "resistivity_times_mean_free_path_1e-16_ohm_m2": 43.0, "lowest_plasma_frequency_eV": 1.81, "highest_plasma_frequency_eV": 2.22, "resistivity_times_mean_free_path_along_best_axis_1e-16_ohm_m2": 35.3, "resistivity_times_mean_free_path_along_worst_axis_1e-16_ohm_m2": 52.4}, "ground_state": {"method": "r²SCAN+rVV10", "program": "dft", "energy_above_hull_meV_per_atom": 10, "magnetic_order": "none"}, "notes_on_the_results": {"notes": ["The plasma frequency is 2.22 eV along a, 2.03 along b and 1.81 along c, with a root mean square of 2.03. On their own k-mesh, these sums have 0.42 states per eV and atom at the Fermi level.", "The resistivity times λ is 35.3 × 10⁻¹⁶ Ω m² along a, 44.8 along b and 52.4 along c, with a harmonic mean of 43.0."]}, "run_times": {"this_property": ["r²SCAN+rVV10 single point with band energies, 3 runs (8 atoms, 6×6×6 k-mesh): from 13 s (bands at 64 k-points) to 30 s (bands at 320 k-points) on 16 vCPUs (AMD EPYC), summing to 61 s.", "BoltzTraP2, band interpolation and Boltzmann transport, 2 runs (8 atoms, 2 bands): 2 s (171 irreducible k-points) and 3 s (64 irreducible k-points) on 4 vCPUs (AMD EPYC).", "Together these used 17 vCPU-minutes."]}}